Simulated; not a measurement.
{"formula": "Ba3Ag2In4", "space_group": "C2/m", "property": "electric field gradients and quadrupole couplings", "method": {"name": "r²SCAN", "program": "dft", "known_error": "In our tests on 74 crystals, 83 quadrupole couplings of various elements lay typically 10% from the measured ones, and within 25% four times in five, though small ones can be far off."}, "notes": ["The gradients are for atoms at rest. Vzz is the tensor's principal value of largest size. A coupling is the size of eQVzz/h, for the isotope's tabulated quadrupole moment Q (Stone, IAEA, INDC(NDS)-0833, 2021). A site's number counts its element's sites in the structure's order.", "Spin–orbit coupling is left out, which can move the gradients at and beside In. In our tests it moved some heavy elements' by next to nothing, and Bi's in Bi₂Se₃ by over half."], "caution": "Some of these results are doubtful; see the notes after them.", "values": {"sites": {"Ba1": {"Vzz_1e21_V_per_m2": -4.58, "asymmetry": 0.77, "isotope": "137Ba", "quadrupole_coupling_size_MHz": 26.1, "highest_NQR_line_MHz": 14.3}, "Ba2": {"Vzz_1e21_V_per_m2": 4.32, "asymmetry": 0.12, "isotope": "137Ba", "quadrupole_coupling_size_MHz": 24.6, "highest_NQR_line_MHz": 12.3}, "Ag": {"Vzz_1e21_V_per_m2": 14.3, "asymmetry": 0.05}, "In1": {"Vzz_1e21_V_per_m2": -4.93, "asymmetry": 0.71, "Vzz_axis": "at 59° to its shortest bond (to Ag)", "isotope": "115In", "quadrupole_coupling_size_MHz": 92.1, "highest_NQR_line_MHz": 14.7}, "In2": {"Vzz_1e21_V_per_m2": 9.29, "asymmetry": 0.32, "Vzz_axis": "at 79° to its shortest bond (to In)", "isotope": "115In", "quadrupole_coupling_size_MHz": 173, "highest_NQR_line_MHz": 28.7}}}, "structure": {"cell": {"a": 12.429, "b": 5.018, "c": 9.864, "beta": 111.31}, "sites": [["Ba", "2a", 0, 0, 0], ["Ba", "4i", 0.315, 0, 0.3558], ["Ag", "4i", 0.4075, 0, 0.7354], ["In", "4i", 0.0147, 0, 0.3552], ["In", "4i", 0.2555, 0, 0.9171]], "relaxed_in": "r²SCAN", "starting_structure": "a calculated one from the Alexandria database"}, "ground_state": {"method": "r²SCAN", "program": "dft", "energy_above_hull_meV_per_atom": 41, "magnetic_order": "none"}, "notes_on_the_results": {"notes": ["By Löwdin's projections, In1's p orbital along the axis of Vzz holds 0.78 electrons, and the two across it 0.75 each on average; In2's p orbital along the axis of Vzz holds 0.63 electrons, and the two across it 0.76 each on average. These counts move charge from anions to cations, so they compare only between sites with like neighbours, and to about 0.03 electron. In our tests an imbalance of under 0.2 electron followed the gradient poorly.", "At Ba1, Ba2 and Ag, a coarser mesh of k-points may change the gradient by up to a quarter, or by 0.04 × 10²¹ V/m² where it is small."]}, "run_times": {"this_property": ["r²SCAN single point with electric field gradients, 2 runs (9 atoms): 22 s (768 k-points) and 39 s (1,512 k-points) on 16 vCPUs (AMD EPYC).", "r²SCAN single point (9 atoms, 375 k-points): 18 s on 16 vCPUs (AMD EPYC).", "Together these used 21 vCPU-minutes."]}}